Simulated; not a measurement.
{"formula": "CaAgVO4", "space_group": "Pnma", "property": "lattice thermal conductivity", "of": {"temperature_K": 300}, "method": {"name": "the phonons' Boltzmann equation with three-phonon, four-phonon and isotope scattering, and wave-like tunnelling between branches, on forces from r²SCAN", "program": "The DFT code, and phono3py 4.13, with our own scripts for the force constants, the four-phonon rates and the isotopes' scattering", "known_error": "In our test of r²SCAN near 300 K on 7 crystals with such strongly damped phonons, it was typically a factor of 1.4 from the measured value, and mostly too low. Our first tests had four-phonon rates from the quartic constants alone. With this record's method, on r²SCAN's or r²SCAN+rVV10's forces from the DFT code, 68 crystals' conductivities near 300 K lay a median of 12% above their measured values, and missed them by a factor of 1.3 on average. Most of those have no molecular ion."}, "notes": ["The crystal is taken as perfectly ordered, and any mixing of its elements on one kind of site, as in a solid solution, would usually lower the conductivity, and greatly if their masses differ widely.", "The conductivity is a mean over directions, for the perfect lattice as it is at 0 K, whether or not that survives to this temperature.", "The force constants were fitted to the forces in 50 randomly displaced supercells, with Born charges found by perturbation theory with r²SCAN.", "The strongest bonds set the cubic forces' share, which says little of a loosely held atom.", "The carriers' medians are weighted by the heat that each mode carries, and that of the free path needn't be the product of the other two. These medians follow whichever modes still carry the heat, so more scattering can raise them.", "Branches are counted from the lowest at each wavevector.", "The phonons' mesh has 175 wavevectors, and a listed mode's share of the heat is that of all its equivalent wavevectors together. The modes nearest Γ also stand for the longer waves that the mesh misses, so their shares, and those of the lowest frequencies, depend on the mesh.", "Tunnelling between branches is in the conductivity, and is left out of the shares of the heat and of the medians.", "The grains' walls are taken to scatter every phonon. The values by axis within one grain have the bulk crystal's tunnelling.", "An element's sites are numbered in the order in which the structure lists them.", "Wavevectors q are in the reciprocal axes of the conventional cell.", "The remaining notes are on the crystal's structure and ground state.", "r²SCAN puts Cu's and Ag's filled d levels too high, so such a compound's gap is typically 0.8 to 1.5 eV too narrow, and can close."], "caution": "Some of these results are doubtful; see the notes after them.", "structure": {"cell": {"a": 7.035, "b": 5.896, "c": 9.346}, "sites": [["Ag", "4c", 0.2166, 0.25, 0.062], ["Ca", "4c", 0.4988, 0.25, 0.7651], ["V", "4c", 0.2417, 0.25, 0.3967], ["O", "4c", 0.0316, 0.25, 0.4844], ["O", "4c", 0.4191, 0.25, 0.5207], ["O", "8d", 0.2434, 0.509, 0.79]], "relaxed_in": "r²SCAN", "starting_structure": "a calculated one from the Materials Cloud three-dimensional crystals database, as copied in the data set Massive Atomic Diversity"}, "values": {"conductivity_W_per_m_K": 1.9, "conductivity_by_axis_W_per_m_K": {"a": 2.6, "b": 1.7, "c": 1.6}, "isotopically_pure_conductivity_W_per_m_K": 2.0, "conductivity_in_100_nm_grains_W_per_m_K": 1.8, "conductivity_by_axis_within_one_100_nm_grain_W_per_m_K": {"a": 2.5, "b": 1.5, "c": 1.4}, "frequency_below_which_heat_is_carried_in_100_nm_grains_cm-1": {"50%": 81, "90%": 254}, "percent_of_heat_by_the_lowest_three_branches_in_100_nm_grains": 13, "lattice_thermal_diffusivity_mm2_per_s": 0.83, "isochoric_heat_capacity_MJ_per_m3_K": 2.35, "heat_carriers": {"median_free_path_nm": 3.6, "median_speed_km_per_s": 2.0, "median_lifetime_ps": 2.0, "percent_of_heat_capacity_that_carries_half_the_heat": 4.0}, "frequency_below_which_heat_is_carried_cm-1": {"50%": 70, "90%": 248}, "percent_of_heat_by_frequency_cm-1": {"0 to 50": 28, "50 to 100": 34, "100 to 150": 13, "150 to 200": 9, "200 to 250": 6, "250 to 300": 4, "300 to 350": 1, "over 350": 4}, "percent_of_heat_by_branch": {"1": 9, "2": 10, "3": 0, "4": 0, "5": 7, "6": 7, "7 to 84": 66}, "modes_that_carry_the_most_heat": [{"branch": 2, "at": "q = (0, 0, 1/5)", "equivalent_wavevectors": 2, "frequency_cm-1": 17, "speed_km_per_s": 2.2, "lifetime_ps": 66, "percent_of_heat": 4.1}, {"branch": 2, "at": "q = (0, 1/7, 0)", "equivalent_wavevectors": 2, "frequency_cm-1": 23, "speed_km_per_s": 2.5, "lifetime_ps": 34, "percent_of_heat": 3.2}, {"branch": 7, "at": "q = (0, 0, 1/5)", "equivalent_wavevectors": 2, "frequency_cm-1": 40, "speed_km_per_s": 5.0, "lifetime_ps": 8.9, "percent_of_heat": 2.9}, {"branch": 1, "at": "q = (0, 1/7, 0)", "equivalent_wavevectors": 2, "frequency_cm-1": 17, "speed_km_per_s": 2.0, "lifetime_ps": 35, "percent_of_heat": 2.1}, {"branch": 1, "at": "q = (1/5, 0, 0)", "equivalent_wavevectors": 2, "frequency_cm-1": 23, "speed_km_per_s": 2.5, "lifetime_ps": 17, "percent_of_heat": 2.0}, {"branch": 1, "at": "q = (0, 1/7, 1/5)", "equivalent_wavevectors": 4, "frequency_cm-1": 26, "speed_km_per_s": 2.0, "lifetime_ps": 20, "percent_of_heat": 2.0}, {"branch": 1, "at": "q = (0, 0, 1/5)", "equivalent_wavevectors": 2, "frequency_cm-1": 15, "speed_km_per_s": 1.9, "lifetime_ps": 29, "percent_of_heat": 1.4}, {"branch": 6, "at": "q = (1/5, 1/7, 1/5)", "equivalent_wavevectors": 8, "frequency_cm-1": 50, "speed_km_per_s": 2.9, "lifetime_ps": 3.0, "percent_of_heat": 1.0}], "heat_capacity_weighted_anharmonic_linewidth_percent_of_frequency": 5.1, "cubic_forces_at_classical_thermal_displacements_percent_of_harmonic": 16, "four_phonon_percent_of_heat_carrying_phonons_scattering": 13, "tunnelling_percent_of_conductivity": 26}, "ground_state": {"method": "r²SCAN", "program": "dft", "energy_above_hull_meV_per_atom": 0, "magnetic_order": "none"}, "notes_on_the_results": {"notes": ["The isotopes' scattering is by Tamura's formula, with each atom's density of modes from our own sum over 11,904 wavevectors, in place of phono3py's widths.", "The four-phonon rates are our own sum of the golden rule. Beside the quartic constants, their amplitude has the cubic ones in second order, which cancel much of the quartic term where stiff bonds swing.", "Resonances, which the three-phonon rates already count, are subtracted from the four-phonon ones, and a rate that then falls below zero is set to zero.", "The value along c is rough, since in the relaxation-time approximation it changes by 21% between a coarser mesh of phonons and this one.", "The conductivity would be 16% higher without four-phonon scattering, and 1% lower in the relaxation-time approximation.", "Our own correction for the longest sound waves, which phono3py's mesh samples poorly, gives 6% of the conductivity.", "Tunnelling isn't calculated again for the mean values without four-phonon scattering, with one isotope of each element and in grains, but is held at 0.51 W/(m K).", "By the fitted force constants, the lowest optical mode at Γ is 27 cm⁻¹, moving the atoms mostly along a, with 70% of its kinetic energy on Ag and 20% on O (10% on O2); and the lowest mode of the waves that double the cell, at q = (0, 0, 1/2), is 29 cm⁻¹, moving the atoms mostly along b, with 82% of its kinetic energy on Ag. Under 40 cm⁻¹ the fit can be off by tens of cm⁻¹, and can hide a weak instability.", "At 300 K its phonons are strongly damped. Heat then also shifts their frequencies, which is left out, and can change the value by a third or more.", "A separate calculation of its harmonic spectrum, by frozen waves, found no imaginary mode at its own wavevectors."]}, "run_times": {"this_property": ["Drawing of randomly displaced supercells: 3 s on 4 vCPUs (AMD EPYC).", "r²SCAN single point, 54 runs: from 12 s (140 atoms, 1 k-point) to 54 s (140 atoms, 6 k-points) on 16 vCPUs (AMD EPYC), summing to 23 min.", "r²SCAN DFPT permittivity and Born charges with their ground state (28 atoms, 54 k-points, further k-points of its own for the field's response): 41 s on 16 vCPUs (AMD EPYC).", "phono3py and our own script, phonon Boltzmann transport with three-phonon scattering and randomly sampled four-phonon processes, after a fit of force constants to given forces (28 atoms, 175 three-phonon q-points): 14 min on 16 vCPUs (AMD EPYC).", "Together these used 10 vCPU-hours."]}}